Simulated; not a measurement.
{"formula": "Fr2AgBiCl6", "space_group": "Fm-3m", "property": "relaxed structure and formation energy", "method": {"name": "r²SCAN+rVV10", "program": "dft", "known_error": "On compounds with a large volume per atom in our tests, it missed measured formation enthalpies by 0.06 eV per atom and volumes by 1.7% on average."}, "notes": ["A learned potential took the relaxation's first steps, and DFT finished it. No distortion of lower symmetry was looked for, except any that an order of spins or orbitals brings, so the crystal may be unstable against one.", "The values with spin–orbit coupling rest on a further run, with no atom moved. All the others leave it out. In our tests on four compounds of Pb, formation energies lay 0.12 eV per atom below measured enthalpies on average without the coupling, and 0.03 below with it.", "The hull is built from a list of measured and predicted phases of these elements, in the same method. Most of those were relaxed by a learned potential and then loosely by DFT, which in a few left the potential's cell as it was.", "Our list of phases has no other structure of this formula, so none was compared.", "Nearly all the compounds of Fr from which the hull is built are copies of like elements' compounds, so a missing competing phase is likelier than usual.", "Francium has no stable isotope, so this crystal is radioactive.", "r²SCAN+rVV10 puts Cu's and Ag's filled d levels too high, so such a compound's gap is typically 1 to 2 eV too narrow, and can close.", "With spin–orbit coupling a gap in r²SCAN+rVV10 is usually too narrow, so it needn't be nearer the real one than the gap without."], "values": {"formation_energy_eV_per_atom": -1.633, "energy_above_hull_meV_per_atom": 0, "band_gap_eV": 2.15, "gap_is_direct": false, "least_direct_gap_eV": 3.16, "density_g_per_cm3": 5.2, "volume_Å3_per_atom": 31.17, "magnetic_order": "none", "formation_energy_with_spin_orbit_eV_per_atom": -1.591, "band_gap_with_spin_orbit_eV": 1.72, "least_direct_gap_with_spin_orbit_eV": 2.18, "dimensions_of_bonding": 3, "is_polar": false, "nearest_neighbours_Å": {"Ag–Cl": 2.68, "Bi–Cl": 2.7, "Fr–Cl": 3.81}, "neighbours": {"Fr": "12 Cl at 3.81 Å [FrCl₁₂ cuboctahedron]", "Ag": "6 Cl at 2.68 Å [AgCl₆ octahedron]", "Bi": "6 Cl at 2.70 Å [BiCl₆ octahedron]", "Cl": "1 Ag at 2.68 Å, 1 Bi at 2.70 Å (Ag–Cl–Bi 180°) and 4 Fr at 3.81 Å"}, "lowest_mixture_of_other_formulas": [{"formula": "Fr3Bi2Cl9", "space_group": "Pnma", "share_of_atoms": 0.467, "formation_energy_eV_per_atom": -1.778, "structure_is_by_analogy": true}, {"formula": "Fr3BiCl6", "space_group": "C2/c", "share_of_atoms": 0.333, "formation_energy_eV_per_atom": -1.934, "structure_is_by_analogy": true}, {"formula": "AgCl", "space_group": "Fm-3m", "share_of_atoms": 0.2, "formation_energy_eV_per_atom": -0.673, "structure_is_from": "the Materials Project"}], "energy_above_that_mixture_meV_per_atom": -24}, "structure": {"cell": {"a": 10.763}, "sites": [["Fr", "8c", 0.25, 0.25, 0.25], ["Ag", "4a", 0, 0, 0], ["Bi", "4b", 0.5, 0.5, 0.5], ["Cl", "24e", 0.2489, 0, 0]], "relaxed_in": "r²SCAN+rVV10", "before_relaxation": {"source": "a guess, made by putting other elements into another crystal's structure, with its cell estimated from like compounds, by learned potentials and a fit to DFT's volumes", "space_group": "Fm-3m", "cell": {"a": 10.94}, "sites": [["Fr", "8c", 0.25, 0.25, 0.25], ["Ag", "4a", 0, 0, 0], ["Bi", "4b", 0.5, 0.5, 0.5], ["Cl", "24e", 0.2498, 0, 0]]}}, "notes_on_the_results": {"notes": ["Through its 6 Cl, Ag shares corners with 6 Bi. Through its 6 Cl, Bi shares corners with 6 Ag. That count leaves out Fr.", "The formation energy is relative to bcc Fr (a calculated form, as the solid has never been made), fcc Ag, rhombohedral Bi and Cl₂ molecules.", "The relaxed crystal is itself among the listed phases, one built by analogy with a form of Cs₂AgBiCl₆.", "No moments survive from a start with parallel spins.", "The band gap is indirect, from X to L. The least direct gap lies at a point near k = (0.78, 0.44, 0.22). Here k is in the reciprocal axes of the conventional cell."]}, "run_times": {"relaxation_and_ground_state": ["The learned potential PET-MAD, first guess at the structure, which DFT may not use (10 atoms): 19 s on 4 vCPUs (Intel Xeon).", "r²SCAN+rVV10 single point, 3 runs (10 atoms): from 13 s (3×3×3 k-mesh) to 31 s (3×3×3 k-mesh, spin-polarised) on 4 vCPUs (Intel Xeon), summing to 61 s.", "r²SCAN+rVV10 relaxation (10 atoms, 3×3×3 k-mesh, 4 steps): 81 s on 4 vCPUs (Intel Xeon).", "r²SCAN+rVV10 single point with band energies, 2 runs (10 atoms, 3×3×3 k-mesh): 16 s (bands at 14 k-points) and 18 s (bands at 22 k-points) on 4 vCPUs (Intel Xeon).", "r²SCAN+rVV10+SOC single point with band energies, 2 runs (10 atoms, 3×3×3 k-mesh): 17 s (bands at 7 k-points) and 46 s (with a search for the band edges over many further k-points) on 16 vCPUs (AMD EPYC).", "Together these used 30 vCPU-minutes."]}}